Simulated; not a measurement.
{"formula": "AlSiTe3", "space_group": "P-31m", "property": "Bader charges", "method": {"name": "r²SCAN+rVV10, with Bader's analysis of the density", "program": "our DFT code", "known_error": "In our tests on over 100 crystals, our DFT code's and VASP's mean charges of an element differed by 0.01 e in the median, and by about 0.3 e at most, in perchlorates, where our DFT code's match a calculation with all the electrons."}, "notes": ["A Bader charge is not an oxidation state: in a salt it's usually smaller, and in an alloy it also counts how the atoms share the space.", "Our own script averages the atoms' charges, and gives any maximum of the density on a bond between two like atoms of a non-metal or metalloid to those atoms.", "The values leave out spin–orbit coupling.", "The remaining notes are on the crystal's structure and ground state.", "The gap in r²SCAN+rVV10 is typically 20 to 30% too narrow, by our tests.", "With spin–orbit coupling a gap in r²SCAN+rVV10 is usually too narrow, so it needn't be nearer the real one than the gap without."], "structure": {"cell": {"a": 6.863, "c": 7.15}, "sites": [["Al", "2c", "1/3", "2/3", 0], ["Si", "2e", 0, 0, 0.1595], ["Te", "6k", 0.3541, 0, 0.2475]], "relaxed_in": "r²SCAN+rVV10", "starting_structure": "a calculated one from the Materials Project"}, "values": {"mean_charges_e": {"Al": 1.87, "Si": 0.69, "Te": -0.85}, "mean_basin_volumes_Å3": {"Al": 8.3, "Si": 16.2, "Te": 40.4}}, "ground_state": {"method": "r²SCAN+rVV10", "program": "our DFT code", "energy_above_hull_meV_per_atom": 0, "magnetic_order": "none"}, "run_times": {"this_property": ["Our DFT code, r²SCAN+rVV10 single point with Bader charges (10 atoms, 150 k-points): 26 s on 4 vCPUs (AMD EPYC)."]}}